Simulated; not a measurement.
{"formula": "Na2NpPuCl8", "space_group": "P2/m", "property": "magnetic ground state among collinear orders", "method": {"name": "r²SCAN+U (U = 1 eV on Np and 1 eV on Pu)", "program": "dft", "known_error": "Our tests don't give its error for the magnetic order of a compound of Np or Pu, and it can choose the wrong order, or give one to a crystal that really has none."}, "notes": ["The moments are spins alone, and a site's is that within a sphere whose radius is about 0.4 of its atom's shortest bond.", "The values with spin–orbit coupling rest on a further run, with no atom moved and the spins started along c. All the others leave it out. A small change in an actinide's spin doesn't show that the coupling matters little.", "The moments on neptunium and plutonium are the spins alone, without the orbital moment, which opposes the spin and is usually as large or larger. The real moments on neptunium and plutonium, and their order, may be quite different, or they may vanish. With five 5f electrons plutonium's real moment is about 1 μB at most, and with six it is zero, so a larger spin here doesn't mean a larger real moment."], "caution": "Some of these results are doubtful; see the notes after them.", "structure": {"cell": {"a": 6.33, "b": 8.554, "c": 6.513, "beta": 92.01}, "sites": [["Na", "2i", 0, 0.2505, 0], ["Np", "1g", 0.5, 0, 0.5], ["Pu", "1h", 0.5, 0.5, 0.5], ["Cl", "2m", 0.2281, 0, 0.169], ["Cl", "2n", 0.229, 0.5, 0.1747], ["Cl", "4o", 0.2784, 0.251, 0.6616]], "relaxed_in": "r²SCAN+U (U = 1 eV on Np and 1 eV on Pu)", "starting_structure": "a calculated one from the Alexandria database"}, "values": {"magnetic_order": "ferrimagnetic", "kind_of_order_is_decided_in_this_method": false, "net_moment_μB_per_formula_unit": 1.0, "magnetisation_T": 0.033, "site_moments_μB": {"Np": -3.68, "Pu": 4.7}, "with_spin_orbit": {"sizes_of_spin_moments_μB": {"Np": 3.55, "Pu": 4.53}, "net_spin_moment_μB_per_formula_unit": 0.97}, "without_it_on_the_same_k_points": {"sizes_of_spin_moments_μB": {"Np": 3.68, "Pu": 4.7}, "net_spin_moment_μB_per_formula_unit": 1.0}, "list_of_orders": [{"order": "spins opposed in all of the Np–Pu pairs at 4.28 Å, none of the Np–Np pairs at 6.33 Å and all at 6.51 Å", "energy_meV_per_magnetic_atom": -1.3}, {"order": "spins opposed in all of the Np–Pu pairs at 4.28 Å, all of the Np–Np pairs at 6.33 Å and none at 6.51 Å", "energy_meV_per_magnetic_atom": -1.3}, {"order": "spins opposed in all of the Np–Pu pairs at 4.28 Å, all of the Np–Np pairs at 6.33 Å and all at 6.51 Å", "energy_meV_per_magnetic_atom": -1.2}, {"order": "the ground state's order (spins opposed in all of the Np–Pu pairs at 4.28 Å, none of the Np–Np pairs at 6.33 Å and none at 6.51 Å)", "energy_meV_per_magnetic_atom": -0.3}, {"order": "parallel spins", "energy_meV_per_magnetic_atom": 0}]}, "ground_state": {"method": "r²SCAN+U", "program": "dft", "energy_above_hull_meV_per_atom": 50}, "notes_on_the_results": {"notes": ["By their coarse meshes of k-points, the list's energies can be several meV off.", "The magnetic order is undecided, since the lowest states are too close to rank with confidence. One of them has opposed spins and no net moment, and the values are for another. Spins are opposed in all of the Np–Pu pairs at 4.28 Å.", "No state is clearly lower than this one, of those found from 12 collinear starts. The list's distances and energies, per Np or Pu atom, are from rougher runs with fewer k-points, on the structure relaxed from parallel spins. With the full k-points, and relaxed only where that promised a gain, this state lies 1.1 meV per Np or Pu atom below parallel spins. Relaxing this order promised next to no gain, so its structure is the one to which the parallel start relaxed. The gap depends on the order: in r²SCAN+U and on the same k-points, another state, with opposed spins and no net moment, has a gap that is 0.07 eV wider. The list leaves out further states, from −0.7 up.", "The electrons with a U may settle in several states, and this is the lowest that a search found in this cell. A run that starts from free atoms' orbitals, with high parallel spins, ends instead in another insulating state. That lies 24 meV per atom above the lowest state that a search of the orbitals finds, with both on a starting guess that a learned potential had relaxed and DFT hadn't."]}}